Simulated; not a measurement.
{"formula": "C18N2S2Br2F10", "space_group": "P2_1/c", "property": "electric field gradients and quadrupole couplings", "method": {"name": "r²SCAN+rVV10", "program": "dft", "known_error": "In our tests on 74 crystals, 83 quadrupole couplings of various elements lay typically 10% from the measured ones, and within 25% four times in five, though small ones can be far off."}, "notes": ["The gradients are for atoms at rest. Vzz is the tensor's principal value of largest size. A coupling is the size of eQVzz/h, for the isotope's tabulated quadrupole moment Q (Stone, IAEA, INDC(NDS)-0833, 2021). A site's number counts its element's sites in the structure's order.", "The remaining notes are on the crystal's structure and ground state.", "In a crystal of molecules, the gap in r²SCAN+rVV10 was typically 35 to 45% narrower than by G₀W₀ in our tests."], "values": {"sites": {"C1": {"Vzz_1e21_V_per_m2": -1.81, "asymmetry": 0.35}, "C2": {"Vzz_1e21_V_per_m2": 2.41, "asymmetry": 0.1}, "C3": {"Vzz_1e21_V_per_m2": -0.77, "asymmetry": 0.24}, "C4": {"Vzz_1e21_V_per_m2": 0.64, "asymmetry": 0.76}, "C5": {"Vzz_1e21_V_per_m2": 3.93, "asymmetry": 0.61}, "C6": {"Vzz_1e21_V_per_m2": 3.82, "asymmetry": 0.72}, "C7": {"Vzz_1e21_V_per_m2": 3.92, "asymmetry": 0.67}, "C8": {"Vzz_1e21_V_per_m2": 4.25, "asymmetry": 0.38}, "C9": {"Vzz_1e21_V_per_m2": 4.02, "asymmetry": 0.44}, "N": {"Vzz_1e21_V_per_m2": -8.18, "asymmetry": 0.03, "isotope": "14N", "quadrupole_coupling_size_MHz": 4.04, "highest_NQR_line_MHz": 3.06}, "S": {"Vzz_1e21_V_per_m2": 16.4, "asymmetry": 0.57, "isotope": "33S", "quadrupole_coupling_size_MHz": 27.5, "highest_NQR_line_MHz": 14.5}, "Br": {"Vzz_1e21_V_per_m2": 82.7, "asymmetry": 0.09, "Vzz_axis": "towards a neighbouring C", "isotope": "79Br", "quadrupole_coupling_size_MHz": 617, "highest_NQR_line_MHz": 309}, "F1": {"Vzz_1e21_V_per_m2": 29.1, "asymmetry": 0.15}, "F2": {"Vzz_1e21_V_per_m2": 28.7, "asymmetry": 0.16}, "F3": {"Vzz_1e21_V_per_m2": 29.1, "asymmetry": 0.12}, "F4": {"Vzz_1e21_V_per_m2": 28.8, "asymmetry": 0.15}, "F5": {"Vzz_1e21_V_per_m2": 29.4, "asymmetry": 0.13}}}, "structure": {"cell": {"a": 9.9, "b": 15.275, "c": 6.231, "beta": 100.77}, "sites": [["C", "4e", 0.0325, 0.0263, 0.0906], ["C", "4e", 0.0877, 0.1167, 0.4105], ["C", "4e", 0.1991, 0.089, 0.3245], ["C", "4e", 0.3442, 0.1073, 0.415], ["C", "4e", 0.3751, 0.6318, 0.9133], ["C", "4e", 0.4016, 0.0829, 0.628], ["C", "4e", 0.432, 0.1452, 0.2905], ["C", "4e", 0.4293, 0.6572, 0.1259], ["C", "4e", 0.4604, 0.5954, 0.7841], ["N", "4e", 0.1653, 0.0384, 0.1428], ["S", "4e", 0.0636, 0.5782, 0.2403], ["Br", "4e", 0.0893, 0.189, 0.6514], ["F", "4e", 0.2425, 0.6439, 0.8343], ["F", "4e", 0.3244, 0.0429, 0.7516], ["F", "4e", 0.3473, 0.6949, 0.2455], ["F", "4e", 0.3831, 0.1731, 0.0881], ["F", "4e", 0.4103, 0.5711, 0.5805]], "relaxed_in": "r²SCAN+rVV10", "starting_structure": "a measured one from the Crystallography Open Database"}, "ground_state": {"method": "r²SCAN+rVV10", "program": "dft", "energy_above_hull_meV_per_atom": 312, "magnetic_order": "none"}, "notes_on_the_results": {"notes": ["Among the atoms of Br, Vzz lies along 2 different directions.", "By Löwdin's projections, Br's p orbital along the axis of Vzz holds 1.14 electrons, and the two across it 1.93 each on average. These counts move charge from anions to cations, so they compare only between sites with like neighbours, and to about 0.03 electron. In our tests such counts followed large changes of a gradient, but not always those of about 10%."]}, "run_times": {"this_property": ["r²SCAN+rVV10 single point with electric field gradients (68 atoms, 48 k-points): 45 s on 16 vCPUs (Intel Xeon).", "r²SCAN+rVV10 single point (68 atoms, 48 k-points): 73 s on 16 vCPUs (Intel Xeon).", "Together these used 31 vCPU-minutes."]}}